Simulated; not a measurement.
{"formula": "Mn6RuRh", "space_group": "P4/mmm", "property": "electric field gradients and quadrupole couplings", "method": {"name": "r²SCAN", "program": "dft", "known_error": "In our tests on 74 crystals, none a known magnet or with a U, 83 quadrupole couplings lay typically 10% from the measured ones, but small ones can be far off, and in four salts with nearly degenerate d orbitals Fe's Mössbauer splittings were mostly 1.6 to 3 times too large."}, "notes": ["The gradients are for atoms at rest. Vzz is the tensor's principal value of largest size. A coupling is the size of eQVzz/h, for the isotope's tabulated quadrupole moment Q (Stone, IAEA, INDC(NDS)-0833, 2021). A site's number counts its element's sites in the structure's order.", "The gradients are those of the magnetic state, whose order, uneven filling of the orbitals or slight distortion can give a site a gradient or an asymmetry that the structure's symmetry forbids. Where it makes a site's atoms differ, the largest is given. An NQR line leaves out the hyperfine field of that order, which would split it.", "The remaining notes are on the crystal's structure and ground state.", "r²SCAN can give a metal moments that are too large, or that the real one lacks, and can choose the wrong order.", "r²SCAN's large moments on Mn made several metals' volumes over 5% too large in our tests."], "caution": "Some of these results are doubtful; see the notes after them.", "values": {"sites": {"Mn1": {"Vzz_1e21_V_per_m2": -1.87, "asymmetry": 0.89, "Vzz_axis": "at right angles to c (towards a neighbouring Ru)", "isotope": "55Mn", "quadrupole_coupling_size_MHz": 15.0, "highest_NQR_line_MHz": 4.03}, "Mn2": {"Vzz_1e21_V_per_m2": 2.76, "asymmetry": 0.2, "Vzz_axis": "at right angles to c", "isotope": "55Mn", "quadrupole_coupling_size_MHz": 22.0, "highest_NQR_line_MHz": 6.54}, "Ru": {"Vzz_1e21_V_per_m2": 3.62, "asymmetry": 0.0, "isotope": "101Ru", "quadrupole_coupling_size_MHz": 40.3, "highest_NQR_line_MHz": 12.1}, "Rh": {"Vzz_1e21_V_per_m2": 0.34, "asymmetry": 0.0}}}, "structure": {"cell": {"a": 5.616, "c": 3.549}, "sites": [["Mn", "2e", 0, 0.5, 0.5], ["Mn", "4j", 0.2499, 0.2499, 0], ["Ru", "1b", 0, 0, 0.5], ["Rh", "1d", 0.5, 0.5, 0.5]], "relaxed_in": "r²SCAN", "starting_structure": "a calculated one from the Alexandria database"}, "ground_state": {"method": "r²SCAN", "program": "dft", "energy_above_hull_meV_per_atom": 6, "magnetic_order": "ferrimagnetic"}, "notes_on_the_results": {"notes": ["By Löwdin's projections, Mn1's d orbitals hold 5.53 electrons, and dxy + dx²−y² − (dxz + dyz)/2 − dz² is −0.02, with z along the axis of Vzz; Mn2's d orbitals hold 5.57 electrons, and dxy + dx²−y² − (dxz + dyz)/2 − dz² is −0.01, with z along the axis of Vzz. These counts move charge from anions to cations, so they compare only between sites with like neighbours, and to about 0.03 electron. A positive imbalance makes Vzz more positive, but uneven p orbitals, which aren't counted, often outweigh it.", "At Ru and Rh, a coarser mesh of k-points may change the gradient by up to a quarter, or by 0.04 × 10²¹ V/m² where it is small.", "Where the asymmetry is near 1, Vzz's sign and axis say little."]}, "run_times": {"this_property": ["r²SCAN single point with electric field gradients, 2 runs (8 atoms, spin-polarised): 35 s (1,664 k-points) and 60 s (3,630 k-points) on 16 vCPUs (AMD EPYC).", "r²SCAN single point (8 atoms, 784 k-points, spin-polarised): 97 s on 4 vCPUs (AMD EPYC).", "Together these used 32 vCPU-minutes."]}}